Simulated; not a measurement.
{"formula": "MgSn2O3", "space_group": "Pnma", "property": "point defect", "of": {"defect": "Li on Mg's site"}, "method": {"name": "DD-RSH-CAM supercell at one k-point, with the atoms held where r²SCAN left them after a search in PBEsol, and corrected for its size", "program": "VASP 6.6.1, with our DFT code for the band gap and the permittivities, and pydefect 0.10.1 for the correction", "known_error": "Four deep acceptors' levels were 0.4 to 1.2 eV deeper than measured."}, "notes": ["Charges from +1 to −1 were calculated, in a supercell of 96 atoms whose images lie 9.6 Å apart. There, at one mean-value k-point, away from Γ, VASP relaxed eight defect structures with PBEsol, and then, with r²SCAN, the best at each charge that the defect held. A relaxation stops, often at its first step in the second functional, once it is predicted to gain under 4 meV more in the first or 8 meV in the second, and that gain is counted. One that runs out of steps may have up to 50 meV left. The size correction (after Kumagai and Oba) uses a static permittivity of 12 to 20 by axis.", "VASP then ran DD-RSH-CAM on three of the defect's structures and on the perfect cell, with the atoms held. Those are the states that were stable in r²SCAN or might become so, and the hybrid hasn't tested any other charge. The valence-band top is the perfect cell's highest level, moved by r²SCAN's step from its k-point to the true top, and the gap of 1.9 eV is DD-RSH-CAM's by our DFT code. These values leave out spin–orbit coupling, which hardly changes the ground state's gap. DD-RSH-CAM's share of exact exchange falls from 100% at short range to 16% at long range, which is the inverse of the crystal's electronic permittivity, and is half way between at 0.4 Å.", "The remaining notes are on the crystal's structure and ground state.", "The gap in r²SCAN is typically 20 to 30% too narrow, by our tests."], "caution": "Some of these results are doubtful; see the notes after them.", "values": {"stable_charges": null, "transition_levels": null}, "structure": {"cell": {"a": 6.298, "b": 3.62, "c": 16.485}, "sites": [["Mg", "4c", 0.2205, 0.25, 0.1681], ["Sn", "4c", 0.2677, 0.25, 0.5037], ["Sn", "4c", 0.3571, 0.25, 0.8326], ["O", "4c", 0.0409, 0.25, 0.2675], ["O", "4c", 0.088, 0.25, 0.0513], ["O", "4c", 0.1771, 0.25, 0.6346]], "relaxed_in": "r²SCAN", "starting_structure": "a calculated one from the Open Quantum Materials Database"}, "ground_state": {"method": "r²SCAN", "program": "our DFT code", "energy_above_hull_meV_per_atom": 101, "magnetic_order": "none"}, "notes_on_the_results": {"notes": ["Its levels in DD-RSH-CAM aren't settled, since at a charge of +1 and 0 a carrier has a wide orbital, which in so small a cell gains up to 0.2 eV too much by exchange with itself.", "Counting from the valence-band top, the study from r²SCAN's energies, in HSE06's gap of 1.6 eV, has (0/−1) shallow, about 0.038 eV from the valence-band top by a hydrogen-like model.", "These further numbers aren't settled. By DD-RSH-CAM's own states, at +1, 0 and −1, (+1/0) lies 0.05 eV above the valence-band top, and (0/−1) lies 0.30 eV above the valence-band top. The energy of so spread a hole depends on the cell. At its one k-point, the perfect crystal's highest filled level lies 0.36 eV below the valence-band top, and the hole gains up to 0.24 eV by exchange with itself."]}, "run_times": {"this_property": ["Our DFT code, r²SCAN DFPT permittivity and Born charges with their ground state (24 atoms, 48 k-points, 108-point k-mesh for the density and further k-points of its own for the field's response): 3.6 min on 4 vCPUs (AMD EPYC 9R05).", "Our DFT code, RPA@r²SCAN dielectric matrix at one q-point with its ground state (24 atoms, 4 k-points, 1,568 empty bands, 150 eV screening cutoff): 1.7 min on 16 vCPUs (AMD EPYC).", "Our DFT code, DD-RSH-CAM single point (24 atoms, 64 k-points): 70 s on 32 vCPUs (AMD EPYC).", "Our DFT code, DD-RSH-CAM's screened stand-in single point with band energies (24 atoms, 64 k-points, bands at 1 k-point): 4.3 min on 32 vCPUs (Intel Xeon).", "Our DFT code, r²SCAN single point (24 atoms, 30 k-points): 14 s on 4 vCPUs (AMD EPYC).", "Our DFT code, HSE06 single point with band energies (24 atoms, 64 k-points, bands at 1 k-point): 2.7 min on 32 vCPUs (AMD EPYC).", "Our DFT code, r²SCAN single point with band energies (24 atoms, 64 k-points, bands at 4 k-points): 30 s on 4 vCPUs (AMD EPYC).", "Our DFT code, r²SCAN DFPT Γ-point phonons, permittivity and Born charges with their ground state (24 atoms, 48 k-points, 231-point k-mesh for the density and further k-points of its own for the field's response): 4.8 min on 16 vCPUs (AMD EPYC).", "pydefect, finite-size charge corrections, 10 runs: 2 to 3 s each on 4 vCPUs, summing to 27 s.", "Its runs, timed or not, include those on the perfect crystal, and the semilocal search for the defect's structures."]}}